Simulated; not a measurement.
{"formula": "CoNi6Cu2", "space_group": "P-6m2", "property": "Bader charges", "method": {"name": "r²SCAN, with Bader's analysis of the density", "program": "our DFT code", "known_error": "In our tests on over 100 crystals, our DFT code's and VASP's mean charges of an element differed by 0.01 e in the median, and by about 0.3 e at most, in perchlorates, where our DFT code's match a calculation with all the electrons."}, "notes": ["A Bader charge is not an oxidation state: in a salt it's usually smaller, and in an alloy it also counts how the atoms share the space.", "Our own script averages the atoms' charges, and gives any maximum of the density on a bond between two like atoms of a non-metal or metalloid to those atoms.", "Electrons between the atoms, as in an electride, count as an atom's unless the density has a maximum there.", "The remaining notes are on the crystal's structure and ground state.", "r²SCAN puts the magnetic metals Cr, Fe and Co too low in energy beside many of their compounds, so one that has been made can seem unstable, most of all where that element is among its competing phases.", "r²SCAN can give a metal moments that are too large, or that the real one lacks, and can choose the wrong order."], "caution": "The crystal's structure or ground state is in some doubt; see the notes after the results.", "values": {"mean_charges_e": {"Co": 0.13, "Ni": -0.03, "Cu": 0.03}, "mean_basin_volumes_Å3": {"Co": 10.3, "Ni": 11.0, "Cu": 10.7}}, "structure": {"cell": {"a": 2.46, "c": 18.629}, "sites": [["Co", "1a", 0, 0, 0], ["Ni", "2g", 0, 0, 0.2159], ["Ni", "2g", 0, 0, 0.4384], ["Ni", "2h", "1/3", "2/3", 0.1076], ["Cu", "2h", "1/3", "2/3", 0.3273]], "relaxed_in": "r²SCAN", "starting_structure": "a calculated one from the Alexandria database"}, "ground_state": {"method": "r²SCAN", "program": "our DFT code", "energy_above_hull_meV_per_atom": 91, "magnetic_order": "ferromagnetic", "kind_of_order_is_decided_in_this_method": false}, "notes_on_the_results": {"notes": ["The remaining notes are on the crystal's structure and ground state.", "The magnetic order is undecided, since the lowest states are too close to rank with confidence."]}, "run_times": {"this_property": ["Our DFT code, r²SCAN single point with Bader charges (9 atoms, 1,600 k-points, spin-polarised): 49 s on 16 vCPUs (AMD EPYC)."]}}